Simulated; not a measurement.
{"formula": "MnRh3Ga4", "space_group": "P4/mmm", "property": "magnetocrystalline anisotropy and orbital moments", "method": {"name": "r²SCAN with spin–orbit coupling, in the projected form, by second variation, summed by tetrahedra", "program": "dft", "known_error": "On 20 ferromagnetic metals in our tests, given their measured structures and orders, it had the measured easy direction for 16 and the anisotropy constant within a factor of two for 10, but another order can reverse its sign. r²SCAN has no unique form for spins that can tilt. On 60 random magnets with small cells, in the DFT code but with smearing, older PAW data and coarser k-meshes, the spin–orbit part in its multicollinear form, which we trust less, differed from the projected form's by a median of 21%, and had the other sign for 6. In the projected form, second variation came within 10% of self-consistent runs for 56 of the 58 of those that had both."}, "notes": ["The anisotropy field is 2K/M, the magnetic hardness is √(K/μ₀M²), and the bound on the energy product is for a coercivity as large as that field.", "The anisotropy is for 0 K, and includes the dipolar energy. We haven't tested the orbital moments against measurements.", "An element's sites are numbered as they come in the structure.", "The remaining notes are on the crystal's structure and ground state.", "r²SCAN can give a metal moments that are too large, or that the real one lacks, and can choose the wrong order."], "structure": {"cell": {"a": 2.953, "c": 12.543}, "sites": [["Mn", "1a", 0, 0, 0], ["Rh", "1b", 0, 0, 0.5], ["Rh", "2g", 0, 0, 0.2563], ["Ga", "2h", 0.5, 0.5, 0.1307], ["Ga", "2h", 0.5, 0.5, 0.3768]], "relaxed_in": "r²SCAN", "starting_structure": "a calculated one from the Alexandria database"}, "values": {"anisotropy_constant_MJ_per_m3": 0.98, "anisotropy_energy_meV_per_magnetic_atom": 0.67, "easy_axis": "c", "direction_is_clear_of_the_k_point_error": true, "anisotropy_field_T": 8.4, "magnetic_hardness_parameter": 3.78, "bound_on_the_energy_product_kJ_per_m3": 17, "spin_magnetisation_T": 0.29, "orbital_moments_μB": {"spins along c": {"Mn": 0.026, "Rh2": 0.008}, "spins along a": {"Mn": 0.007, "Rh2": 0.008}}}, "ground_state": {"method": "r²SCAN", "program": "dft", "energy_above_hull_meV_per_atom": 41, "magnetic_order": "ferromagnetic"}, "notes_on_the_results": {"notes": ["Spin–orbit coupling is added to the collinear state by second variation. In r²SCAN the spin moments within atomic spheres are Mn 3.27, Rh2 −0.16, Ga1 −0.08 μB.", "The easy axis is c. Spins at right angles to it, along a, cost 0.67 meV per magnetic atom more, so K = 0.98 MJ/m³, to within about 0.03 from the k-points and how they are summed.", "In meV per magnetic atom, the energy along a less that along c is made of +0.76 from spin–orbit coupling in second variation with smearing, +0.02 from removing the smearing and −0.12 from the dipolar fields between the atoms (without a sample's shape). Half the change in each element's spin–orbit energy is Mn +0.21, Rh +0.50, Ga +0.04. That splits what two elements cause together equally between them, and would add up to the first part if second order were exact.", "Orbital moments are means over a site's atoms, projected on orthogonalised (Löwdin) atomic orbitals, in second variation, and positive where parallel to the atom's spin.", "The dipolar part is summed over the spin density of the run without spin–orbit coupling. It leaves out each atom's field on itself, taking an atom to be all the points that lie nearest to it. With touching spheres as the atoms, it would be −0.11 meV per magnetic atom, in place of −0.12.", "In its projected form, r²SCAN sees the spin density only along the direction that is being tested, so a tilt of the spins away from that direction has no exchange field.", "The finest k-mesh has 4,056 points. The directions' energies are summed on it by tetrahedra, which have no smearing but converge more slowly with the k-mesh. The density, the spin and orbital moments and the elements' shares have a Gaussian smearing of 0.1 eV. The PAW data and the cutoff, of 528 eV, are the defaults of the DFT code."]}, "run_times": {"this_property": ["r²SCAN single point (8 atoms, 507 k-points, spin-polarised): 18 s on 4 vCPUs (Intel Xeon).", "NumPy and SciPy, dipolar sum over the spin density: 4 s on 4 vCPUs (Intel Xeon).", "r²SCAN single point with force-theorem magnetic anisotropy, continued from the converged state (8 atoms, 507 k-points, 4,056-point k-mesh for the non-self-consistent bands, spin-polarised): 2.8 min on 4 vCPUs (Intel Xeon).", "Together these used 13 vCPU-minutes."]}}